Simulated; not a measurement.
{"formula": "Na5BrCl4", "space_group": "R-3m", "property": "electric field gradients and quadrupole couplings", "method": {"name": "r²SCAN", "program": "dft", "known_error": "In our tests on 74 crystals, 83 quadrupole couplings of various elements lay typically 10% from the measured ones, and within 25% four times in five, though small ones can be far off."}, "notes": ["The gradients are for atoms at rest. Vzz is the tensor's principal value of largest size. A coupling is the size of eQVzz/h, for the isotope's tabulated quadrupole moment Q (Stone, IAEA, INDC(NDS)-0833, 2021). A site's number counts its element's sites in the structure's order.", "The remaining notes are on the crystal's structure and ground state.", "The gap of a halide in r²SCAN is typically 25 to 35% too narrow, by our tests."], "structure": {"cell": {"a": 4.015, "c": 49.162}, "sites": [["Na", "3a", 0, 0, 0], ["Na", "6c", 0, 0, 0.2029], ["Na", "6c", 0, 0, 0.3985], ["Br", "3b", 0, 0, 0.5], ["Cl", "6c", 0, 0, 0.0978], ["Cl", "6c", 0, 0, 0.3007]], "relaxed_in": "r²SCAN", "starting_structure": "a calculated one from the Materials Project"}, "values": {"sites": {"Na1": {"Vzz_1e21_V_per_m2": 0.067, "asymmetry": 0.0, "isotope": "23Na", "quadrupole_coupling_size_MHz": 0.17, "highest_NQR_line_MHz": 0.085}, "Na2": {"Vzz_1e21_V_per_m2": -0.076, "asymmetry": 0.0, "isotope": "23Na", "quadrupole_coupling_size_MHz": 0.191, "highest_NQR_line_MHz": 0.096}, "Na3": {"Vzz_1e21_V_per_m2": 0.068, "asymmetry": 0.0, "isotope": "23Na", "quadrupole_coupling_size_MHz": 0.171, "highest_NQR_line_MHz": 0.086}, "Br": {"Vzz_1e21_V_per_m2": 3.83, "asymmetry": 0.0, "isotope": "79Br", "quadrupole_coupling_size_MHz": 28.6, "highest_NQR_line_MHz": 14.3}, "Cl1": {"Vzz_1e21_V_per_m2": -0.43, "asymmetry": 0.0, "Vzz_axis": "along c", "isotope": "35Cl", "quadrupole_coupling_size_MHz": 0.857, "highest_NQR_line_MHz": 0.428}, "Cl2": {"Vzz_1e21_V_per_m2": -0.39, "asymmetry": 0.0, "Vzz_axis": "along c", "isotope": "35Cl", "quadrupole_coupling_size_MHz": 0.765, "highest_NQR_line_MHz": 0.383}}}, "ground_state": {"method": "r²SCAN", "program": "dft", "energy_above_hull_meV_per_atom": 4, "magnetic_order": "none"}, "notes_on_the_results": {"notes": ["By Löwdin's projections, Cl1's p orbital along the axis of Vzz holds 1.93 electrons, and the two across it 1.93 each on average; Cl2's p orbital along the axis of Vzz holds 1.93 electrons, and the two across it 1.93 each on average. These counts move charge from anions to cations, so they compare only between sites with like neighbours, and to about 0.03 electron. In our tests an imbalance of under 0.2 electron followed the gradient poorly."]}, "run_times": {"this_property": ["r²SCAN single point with electric field gradients (10 atoms, 196 k-points): 9 s on 4 vCPUs (Intel Xeon).", "r²SCAN single point (10 atoms, 196 k-points): 11 s on 4 vCPUs (Intel Xeon).", "Together these used 80 vCPU-seconds."]}}